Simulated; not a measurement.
{"formula": "LaMg2CrN4", "space_group": "Pmn2_1", "property": "magnetic ground state among collinear orders", "method": {"name": "r²SCAN", "program": "dft", "known_error": "On insulators without a U in our tests, it told rightly whether a magnet has a net moment or is an antiferromagnet in 124 of 135, missed measured ordered moments by 0.4 μB on average, and gave an order to 9 of 22 that really have none. Its competing phases and elements may have used any of our builds. Put on one zero, their energies agreed within 0.13 meV per atom in nine of ten, but about one magnetic run in fifty ended in another state."}, "notes": ["The moments are spins alone, and a site's is that within a sphere whose radius is about 0.4 of its atom's shortest bond."], "caution": "Some of these results are doubtful; see the notes after them.", "structure": {"cell": {"a": 7.091, "b": 5.782, "c": 5.413}, "sites": [["La", "2a", 0, 0.1503, 0], ["Mg", "4b", 0.2448, 0.3374, 0.4846], ["Cr", "2a", 0, 0.805, 0.4766], ["N", "2a", 0, 0.1183, 0.5187], ["N", "2a", 0, 0.766, 0.1504], ["N", "4b", 0.2047, 0.6733, 0.6063]], "relaxed_in": "r²SCAN", "starting_structure": "a calculated one from the Alexandria database"}, "values": {"magnetic_order": "ferromagnetic", "kind_of_order_is_decided_in_this_method": true, "net_moment_μB_per_formula_unit": 1.0, "magnetisation_T": 0.11, "site_moments_μB": {"Cr": 0.82}, "list_of_orders": [{"order": "parallel spins", "energy_meV_per_magnetic_atom": 0}, {"order": "spins opposed in 1/4 of the Cr–Cr pairs at 5.00 Å, half at 5.41 Å and half at 5.78 Å", "energy_meV_per_magnetic_atom": 3.4}, {"order": "spins opposed in all of the Cr–Cr pairs at 5.00 Å, none at 5.41 Å and all at 5.78 Å", "energy_meV_per_magnetic_atom": 3.6}, {"order": "spins opposed in half of the Cr–Cr pairs at 5.00 Å, none at 5.41 Å and all at 5.78 Å", "energy_meV_per_magnetic_atom": 5.7}]}, "ground_state": {"method": "r²SCAN", "program": "dft", "energy_above_hull_meV_per_atom": 80}, "notes_on_the_results": {"notes": ["By their coarse meshes of k-points, the list's energies can be several meV off.", "This is the lowest state found from 17 collinear starts. The list's distances and energies, per Cr, are from rougher runs with fewer k-points, on the structure relaxed from parallel spins. With the full k-points, and relaxed only where that promised a gain, the best other state (spins opposed in all of the pairs at 5.00 Å, none at 5.41 Å and all at 5.78 Å) lies 3.6 meV per Cr higher. The list leaves out further states, from +6.3 up.", "Calculated moments can open a gap as narrow as this crystal's in one that is really a metal, as r²SCAN's do in TaSe₂, though a real gap may also be wider."]}}